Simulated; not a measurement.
{"series": "3 layers of H-MoTe₂", "what_changes": "the stacking", "about": "These values are gathered from the members' own records, and the series may have further members that aren't given here. A pair of members is compared in the methods that have both. The methods disagree on it if two put it in opposite orders, each by more than any stated margin, and it's otherwise too close to tell if one is within that margin. Signs are counted likewise. A percentage is null where the mean size is within the margin. Agreement between methods doesn't show that they're right.", "quantities": [{"quantity": "the potential's step, in mV", "methods_and_checks": ["Plane-wave PAW DFT in VASP, for free-standing layers with static nuclei, each in its method's own structure. Any values in HSE06 or the RPA are instead single points on the r²SCAN+rVV10 structures. Each layer's type of structure is assumed, and it may never have been made in that form. A stacking's letters are its planes' sites from the bottom, with capitals for the anions and a space between layers. A step is the electrostatic potential in the vacuum above less that below. r²SCAN+rVV10's steps are 10% off measured ones in bilayers and 20% in thicker stacks, for BN and dichalcogenides. It puts MoS₂'s above those of WS₂, MoSe₂ and WSe₂, where the one study of all four puts it lowest. Binding energies and gaps weren't checked against measurements. "], "members": [{"member": "AbA BaB AbA", "r²SCAN+rVV10": 0.0, "LDA": 0.0, "HSE06-D3(BJ)": 0.0}, {"member": "AbA BcB AbA", "r²SCAN+rVV10": 0.0, "LDA": 0.0, "HSE06-D3(BJ)": 0.0}, {"member": "AbA BcB CaC", "r²SCAN+rVV10": -105.0, "LDA": -139.2, "HSE06-D3(BJ)": -103.7}, {"member": "AbA BcB CbC", "r²SCAN+rVV10": -52.4, "LDA": -69.9, "HSE06-D3(BJ)": -51.6}, {"member": "AbA CaC AbA", "r²SCAN+rVV10": 0.0, "LDA": 0.0, "HSE06-D3(BJ)": 0.0}, {"member": "AbA CaC AcA", "r²SCAN+rVV10": 51.9, "LDA": 68.9, "HSE06-D3(BJ)": 51.3}], "agreement": {"margin": 2.0, "all methods": {"on_each_member's_sign": {"agree": 3, "disagree": 0, "too_close_to_tell": 3}, "on_each_pair's_order": {"agree": 12, "disagree": 0, "too_close_to_tell": 3}}, "LDA against r²SCAN+rVV10": {"on_each_member's_sign": {"agree": 3, "disagree": 0, "too_close_to_tell": 3}, "on_each_pair's_order": {"agree": 12, "disagree": 0, "too_close_to_tell": 3}, "mean_difference": -5.78, "mean_absolute_difference_as_percent_of_the_mean_size": 32.8, "mean_absolute_difference_in_changes_between_members_as_percent_of_their_mean_size": 32.8}, "HSE06-D3(BJ) against r²SCAN+rVV10": {"on_each_member's_sign": {"agree": 3, "disagree": 0, "too_close_to_tell": 3}, "on_each_pair's_order": {"agree": 12, "disagree": 0, "too_close_to_tell": 3}, "mean_difference": 0.25, "mean_absolute_difference_as_percent_of_the_mean_size": 1.3, "mean_absolute_difference_in_changes_between_members_as_percent_of_their_mean_size": 1.3}}}, {"quantity": "the binding energy per interface, in meV/Å²"}, {"quantity": "the gap, in eV", "methods_and_checks": ["Plane-wave PAW DFT in VASP, for free-standing layers with static nuclei, each in its method's own structure. Any values in HSE06 or the RPA are instead single points on the r²SCAN+rVV10 structures. Each layer's type of structure is assumed, and it may never have been made in that form. A stacking's letters are its planes' sites from the bottom, with capitals for the anions and a space between layers. A step is the electrostatic potential in the vacuum above less that below. r²SCAN+rVV10's steps are 10% off measured ones in bilayers and 20% in thicker stacks, for BN and dichalcogenides. It puts MoS₂'s above those of WS₂, MoSe₂ and WSe₂, where the one study of all four puts it lowest. Binding energies and gaps weren't checked against measurements. "], "members": [{"member": "AbA BaB AbA", "r²SCAN+rVV10": 1.036, "LDA": 0.78, "HSE06": 1.36}, {"member": "AbA BcB AbA", "r²SCAN+rVV10": 1.087, "LDA": 0.851, "HSE06": 1.427}, {"member": "AbA BcB CaC", "r²SCAN+rVV10": 1.074, "LDA": 0.839, "HSE06": 1.402}, {"member": "AbA BcB CbC", "r²SCAN+rVV10": 1.058, "LDA": 0.805, "HSE06": 1.386}, {"member": "AbA CaC AbA", "r²SCAN+rVV10": 1.089, "LDA": 0.862, "HSE06": 1.422}, {"member": "AbA CaC AcA", "r²SCAN+rVV10": 1.058, "LDA": 0.813, "HSE06": 1.391}], "agreement": {"margin": 0.01, "all methods": {"on_each_member's_sign": {"agree": 6, "disagree": 0}, "on_each_pair's_order": {"agree": 5, "disagree": 5, "too_close_to_tell": 5}}, "LDA against r²SCAN+rVV10": {"on_each_member's_sign": {"agree": 6, "disagree": 0}, "on_each_pair's_order": {"agree": 13, "disagree": 0, "too_close_to_tell": 2}, "mean_difference": -0.242, "mean_absolute_difference_in_changes_between_members_as_percent_of_their_mean_size": 56.5}, "HSE06 against r²SCAN+rVV10": {"on_each_member's_sign": {"agree": 6, "disagree": 0}, "on_each_pair's_order": {"agree": 13, "disagree": 0, "too_close_to_tell": 2}, "mean_difference": 0.331, "mean_absolute_difference_as_percent_of_the_mean_size": 31.0, "mean_absolute_difference_in_changes_between_members_as_percent_of_their_mean_size": 27.2}}}]}